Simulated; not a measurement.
{"formula": "Nb2Pd", "space_group": "P4/nmm", "property": "orbital make-up of the electronic states", "method": {"name": "r²SCAN, with Löwdin's projections of the states", "program": "our DFT code", "known_error": "In our tests on 61 crystals, our DFT code and VASP agreed within 0.05 eV on a centre and 1 point on a share nine times in ten, but another choice of orbitals often changes a share by 10 to 60% of itself, and typically moves a centre by 0.1 eV, or by 0.3 for an early metal's d and 0.7 for a metal's p."}, "notes": ["Our DFT code projects the states on free atoms' orbitals, made orthogonal by Löwdin's method, and our own script averages over energy, so counts and shares are approximate.", "A shell's centre is the mean energy of the middle 80% of its filled states, over all its element's atoms, and its marks are the means around their 10% and 90% points. Its count includes its share of the bonds, so a formally empty shell has one too.", "Energies are from the Fermi level, and states are counted down to −12 eV, or −17 for Nb 4d. A shell may have gaps between its marks, so its centre is a mean and needn't be a level. Weight in a distant band can pull a mark far out, and the centre too.", "Densities of states are of both spins, and are converged to about 5%, except beside narrow peaks and in dips. Those at the Fermi level are averaged over about 0.1 eV, so beside a steep edge they take in its tail.", "The rest of the states lies in shells that aren't named, such as most elements' outer s, or in no orbital, as between the atoms. Most metals' empty p shells aren't projected on, so their neighbours' counts and shares take in part of that weight."], "structure": {"origin_choice": 2, "cell": {"a": 3.3, "c": 9.364}, "sites": [["Nb", "2c", 0.25, 0.25, 0.0847], ["Nb", "2c", 0.25, 0.25, 0.7343], ["Pd", "2c", 0.25, 0.25, 0.4149]], "relaxed_in": "r²SCAN", "starting_structure": "a calculated one from the Alexandria database"}, "values": {"filled_shells": {"Nb 4d": {"electrons_per_atom": 4.2, "centre_eV": -2.0, "lower_mark_eV": -4.2, "upper_mark_eV": -0.5}, "Pd 4d": {"electrons_per_atom": 9.2, "centre_eV": -3.57, "lower_mark_eV": -5.0, "upper_mark_eV": -1.7}}, "states_at_the_fermi_level_per_eV_per_atom": 0.76, "mean_states_per_eV_per_atom_in_ranges_from_the_fermi_level": {"−1.5 to 0 eV": 1.02, "−0.3 to 0 eV": 0.8, "0 to 0.3 eV": 0.77, "0 to 1.5 eV": 0.75}, "shares_at_the_fermi_level_percent": {"Nb 4d": 71, "Pd 4d": 11, "the rest": 18}, "states_at_the_fermi_level_per_eV_per_atom_of_its_element": {"Nb 4d": 0.81, "Pd 4d": 0.24}}, "ground_state": {"method": "r²SCAN", "program": "our DFT code", "energy_above_hull_meV_per_atom": 12, "magnetic_order": "none"}, "notes_on_the_results": {"notes": ["Within 1.5 eV of the Fermi level the density of states, per eV and atom and averaged over about 0.1 eV, is highest (1.47) at −1.05 eV. Within 1.5 eV of the Fermi level it is lowest (0.45) at the upper end of that range.", "The remaining notes are on the crystal's structure and ground state.", "The crystal lies 12 meV per atom above another structure of this formula, one from the Materials Project in space group Fmmm."]}, "run_times": {"this_property": ["Our DFT code, r²SCAN single point with density of states (6 atoms, 484 k-points, 2,800-point k-mesh for the density of states): 35 s on 4 vCPUs (AMD EPYC)."]}}